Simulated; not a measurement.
{"fragment": "BH2OC(CF3)(CHC(CF3)(O))", "formula": "BC5H3O2F6", "face": "Cu(111)", "about": "Part of a network of reactions for the thermal atomic layer deposition of Cu on itself. The slab was cut from the crystal at rev-vdW-DF2's lattice (a = 3.608 Å), and is 6.2 Å thick, with its lowest 50% of atoms held. In rev-vdW-DF2's tests of this slab with Cl, CO and an adatom, a finer k-mesh than the energies' moved an energy of adsorption by up to 0.02 eV (1.4%), a wider cell (where the site was the same) by 0.03 eV (2.2%), and more held layers by 0.04 eV (3.0%), where the percentages are of those energies' mean size.", "method": "Plane-wave PAW DFT. rev-vdW-DF2 made the structures and vibrations, from starts that learned potentials proposed, and r²SCAN+rVV10, optB88-vdW and RPBE are single points on those structures. optB88-vdW is close kin to rev-vdW-DF2, so their agreement shows little, and RPBE has no dispersion, so it binds large fragments too weakly. A star marks what is adsorbed. Each fragment is alone in its cell on a clean face, where a film that grows is crowded and rough. Energies are electronic, with no zero-point energy unless they say so. The slab is Cu100, with its lowest 50 atoms held, in a cell of 1.41 nm² by 25 Å, with a dipole correction. Its k-mesh is 2×2 shifted for structures and 3×3 shifted for energies, which are extrapolated from a Gaussian smearing of 0.2 eV. Each energy had a search for lower electronic states. rev-vdW-DF2's also tested for a magnet, and the other methods have spin only where it found one. Free molecules and solids were relaxed in rev-vdW-DF2 too, in cells and meshes of their own, and each method has one cutoff for them and the slab. Atoms count as bonded within 1.22 times the sum of their covalent radii plus 0.1 Å, and hollows of different stacking aren't told apart. Wavenumbers are with the slab held still, so by the reduced mass the stretch of a bond to one of its atoms is too low, by up to about half where that atom is much the lighter.", "search": "The learned potential PET-MAD relaxed 112 starts, which were made by docking it at random sites. It then tried 96 changes to the lowest. Another learned potential relaxed 144 more starts. DFT relaxed 5 of the proposed structures. Its state came from none of those searches' starts, but from a second search or a saddle's descent.", "known_errors": ["Against 9 binding energies of H, O and small molecules on Ru, Rh and Ir, derived from measurements, the mean absolute error was 0.33 eV (29% of the mean size) in rev-vdW-DF2, 0.49 (43%) in r²SCAN+rVV10, 0.33 (29%) in optB88-vdW and 0.29 (25%) in RPBE. In rev-vdW-DF2, all of them were too strong. RPBE's error is mostly that of NH₃ and two alkanes, which it binds too weakly or not at all. In rev-vdW-DF2, 7 differences between them of over 0.2 eV (0.61 on average) were 25% off, and 100% had the right sign. So rev-vdW-DF2 missed our pass mark (0.2 eV and 25%, with differences under 50% off and 85% right in sign). Trends between faces are barely tested. No measured case had a halogen, a precursor or a large ligand, or was on Mo or a compound.", "A random 75 early fragments were searched again, about three times as hard and from another seed. In rev-vdW-DF2 that found a state over 0.1 eV lower (3% of a mean formation energy) in 6 of them, by at most 0.8 eV. The larger ones among them had had about 50 to 65 starts on PET-MAD, where later ones have 112."], "first_starts_that_became_something_else_on_PET-MAD": {"[O][C]([CH]1[BH2]2[O][C]21[C]([F])([F])[F])[C]([F])([F])[F]*": 2, "cyclo[BH2OC(CF3)CHC(CF3)O]*": 1}, "in_rev-vdW-DF2": {"bonded": "B to 3 Cu; H to 1 Cu; O to 1 Cu", "bonds_to_the_slab_Å": {"B1–Cu(s)": [2.2, 2.2, 2.35], "H2–Cu(s)": [1.81], "O9–Cu(s)": [2.07]}, "own_bonds_Å": {"B1–H2": 1.25, "B1–H3": 1.24, "B1–O4": 1.45, "O4–C5": 1.31, "C5–C6": 1.38, "C6–C8": 1.42, "C8–O9": 1.25, "C8–C10": 1.55, "C10–F11": 1.35, "C10–F12": 1.36, "C10–F13": 1.34, "C5–C14": 1.53, "C14–F15": 1.35, "C14–F16": 1.36, "C14–F17": 1.35}, "bader_charge_e": -0.63, "bader_charges_e": {"B1": 1.45, "O4": -1.29, "C5": 0.66, "C6": 0.0, "C8": 0.89, "O9": -1.11, "C10": 1.74, "F11": -0.62, "F12": -0.63, "F13": -0.63, "C14": 1.76, "F15": -0.62, "F16": -0.63, "F17": -0.62}, "work_function_eV": {"clean": 5.04, "with_it": 4.93}, "d_band_centre_of_the_bonded_atoms_when_clean_eV": -2.45, "largest_move_of_a_slab_atom_Å": 0.11, "wavenumbers_cm-1": "21 27 31 37 43 54 74 90 112 147 173 215 230 244 275 286 301 322 377 419 430 483 502 538 545 587 632 662 708 715 750 804 825 941 991 1024 1028 1049 1063 1079 1126 1131 1166 1206 1252 1394 1481 1567 2111 2213 3143", "poses_and_their_eV_above_it_on_the_structures_mesh": [["B to 3 Cu; H to 1 Cu; O to 1 Cu", 0.0], ["B to 3 Cu; H to 1 Cu; C to 1 Cu (×2); O to 1 Cu", 0.16], ["B to 3 Cu; H to 1 Cu; C to 1 Cu (×2); O to 1 Cu", 0.18], ["B to 3 Cu; H to 1 Cu; C to 1 Cu; O to 2 Cu", 0.25]], "structure_Å": "B1 0.00 0.00 1.74; H2 -1.10 -0.59 1.87; H3 -0.09 1.22 1.94; O4 1.00 -0.73 2.50; C5 1.94 -0.37 3.34; C6 2.96 -1.23 3.70; H7 3.64 -0.89 4.49; C8 3.19 -2.51 3.13; O9 2.57 -3.03 2.17; C10 4.38 -3.31 3.71; F11 4.54 -3.11 5.04; F12 5.54 -2.93 3.10; F13 4.22 -4.63 3.50; C14 1.86 1.02 3.97; F15 2.74 1.17 4.97; F16 2.11 1.99 3.05; F17 0.62 1.24 4.46; Cu(s) 1.38 -0.78 0.00; Cu(s) 0.14 1.43 0.09; Cu(s) -1.17 -0.83 0.08; Cu(s) 2.67 -3.00 0.11"}, "doubts": ["Some of these results are doubtful; see the notes after them."], "notes_on_the_results": {"doubts": ["In DFT 1 of its 5 starts didn't stay whole, and the lowest of those became cyclo[BH2OC(CF3)CHC(CF3)O]*, so this minimum may be a high and short-lived one, whose energy is no guide to how strongly the face binds it."]}, "run_times": ["a search for a fragment's poses with the learned potential PET-MAD (117 atoms): 1,310 s on 16 vCPUs (Intel Xeon).", "relaxations with a learned potential, and not DFT (117 atoms): 42 s on one shared H100.", "rev-vdW-DF2 relaxation of a slab, 6 runs (100 to 117 atoms): 52 to 1,245 s each on 16 vCPUs (AMD EPYC, Intel Xeon).", "rev-vdW-DF2 single point on a slab, with a search for lower electronic states, 3 runs (100 to 117 atoms): 39 to 854 s each on 16 vCPUs (AMD EPYC, Intel Xeon).", "r²SCAN+rVV10 single point on a slab, with a search for lower electronic states, 2 runs (100 to 117 atoms): 264 to 650 s each on 16 vCPUs (AMD EPYC, Intel Xeon).", "optB88-vdW single point on a slab, with a search for lower electronic states, 2 runs (100 to 117 atoms): 178 to 194 s each on 16 vCPUs (Intel Xeon).", "RPBE single point on a slab, with a search for lower electronic states, 2 runs (100 to 117 atoms): 110 to 118 s each on 16 vCPUs (AMD EPYC, Intel Xeon).", "rev-vdW-DF2 force constants of an adsorbate by finite differences in the DFT code, 3 runs (117 atoms): 1,034 to 2,254 s each on 16 vCPUs (AMD EPYC, Intel Xeon)."]}